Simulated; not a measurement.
{"formula": "TiCoSb", "space_group": "F-43m", "property": "point defect", "of": {"defect": "Te on Sb's site"}, "method": {"name": "r²SCAN supercell at one k-point, searched from several starting structures in PBEsol, corrected for its size, and set against HSE06's band edges", "program": "VASP 6.6.1, with our DFT code for the band edges and the permittivity, and pydefect 0.10.1 for the correction", "known_error": "Twenty donors' levels were 0.15 eV from measured ones on average, but the seven deeper than 0.1 eV were 0.4 off and the worst 1.4; formation energies were 0.5 eV off for Schottky and Frenkel pairs, nearly all in halides, and a like calculation of neutral oxygen vacancies was 0.8 eV off."}, "notes": ["Charges from +1 to −1 were calculated, in a supercell of 48 atoms whose images lie 10.1 Å apart. There, at one mean-value k-point, away from Γ, VASP relaxed eight defect structures with PBEsol, and then, with r²SCAN, the best at each charge that the defect held. A relaxation stops, often at its first step in the second functional, once it is predicted to gain under 4 meV more in the first or 8 meV in the second, and that gain is counted. One that runs out of steps may have up to 50 meV left. The size correction (after Kumagai and Oba) uses a static permittivity of 29.", "Only the nearest neighbours are listed, so longer bonds may be left out. HSE06 may make the gap of a non-magnetic compound of Co far too wide, as it does pyrite's by over 1 eV, so levels may lie nearer one edge or both than is given. The edges' error also passes into the formation energies of charged states, and of those with a shallow or localised carrier.", "The remaining notes are on the crystal's structure and ground state.", "The gap in r²SCAN is typically 20 to 30% too narrow, by our tests."], "caution": "Some of these results are doubtful; see the notes after them.", "structure": {"cell": {"a": 5.853}, "sites": [["Ti", "4a", 0, 0, 0], ["Co", "4c", 0.25, 0.25, 0.25], ["Sb", "4b", 0.5, 0.5, 0.5]], "relaxed_in": "r²SCAN", "starting_structure": "a calculated one from the Materials Project"}, "values": {"host_band_gap_eV": 1.41, "stable_charges": [1, 0], "further_charges_may_be_stable": true, "transition_levels": [{"charges": "+1/0", "above_valence_band_eV": 1.37, "below_conduction_band_eV": 0.03, "kind": "shallow donor"}], "formation_energy_with_fermi_level_at_valence_band_top_eV": {"+1": -1.02, "0": 0.36}, "formation_energy_with_fermi_level_in_mid_gap_eV": -0.31, "growth_for_these_energies": {"favours_the_defect": "most", "chemical_potentials_from_elements_at_0_K_eV": {"Te": -0.9, "Sb": -1.16}, "in_equilibrium_with": ["elemental Co", "solid TiCo from the Materials Project", "solid Ti₃Te₄ from the Materials Project"]}}, "ground_state": {"method": "r²SCAN", "program": "our DFT code", "energy_above_hull_meV_per_atom": 0, "magnetic_order": "none"}, "notes_on_the_results": {"notes": ["Aligned by the mean electrostatic potential, HSE06's valence-band top lies 0.24 eV below r²SCAN's, and its conduction-band bottom 0.02 eV below r²SCAN's, whose gap is 1.19 eV with the supercell's settings. These values leave out spin–orbit coupling, which narrows the ground state's gap by 0.02 eV. Unless it is said below, a deep level stays put while those edges move, so its depth changes by that edge's shift.", "The level (+1/0) is shallow: no deeper state of its electron was found by a search that began in PBEsol, and a hydrogen-like model with a calculated band mass of 2 free-electron masses binds it by roughly 0.032 eV.", "At a charge of +1, it has 4 Co at 2.51 Å and 6 Ti at 2.95 Å, where Sb had 4 Co at 2.53 Å and 6 Ti at 2.93 Å.", "This method can miss carriers that trap themselves on low-spin Co in its oxides, so it may miss one on Co here, and a shallow level may in truth be deep. At a charge of −1 the extra electrons spread widely from each of the search's usual starting structures that settled in PBEsol, whose conduction band lies too low. So four distorted starting structures were relaxed again at a k-point where that band lies 0.17 eV higher. None gave a settled structure with those electrons localised in the gap. A DX centre isn't ruled out.", "With the Fermi level less than 1.02 eV above the valence-band top its energy is below zero, so it would form until it had pushed the Fermi level back."]}, "run_times": {"this_property": ["Our DFT code, r²SCAN single point (3 atoms, 6×6×6 k-mesh): 4 s on 4 vCPUs (Intel Xeon 6975P-C).", "Our DFT code, HSE06 single point with band energies (3 atoms, 7×7×7 k-mesh, bands at 5 k-points): 44 s on 16 vCPUs (AMD EPYC).", "Our DFT code, r²SCAN single point with band energies (3 atoms, 7×7×7 k-mesh, bands at 4 k-points): 5 s on 4 vCPUs (AMD EPYC).", "Our DFT code, r²SCAN DFPT Γ-point phonons, permittivity and Born charges with their ground state (3 atoms, 7×7×7 k-mesh, further k-points of its own for the field's response): 8 s on 4 vCPUs (AMD EPYC).", "pydefect, finite-size charge corrections, 7 runs: 3 s each on 4 vCPUs (AMD EPYC), summing to 21 s.", "Its runs, timed or not, include those on the perfect crystal, and any on an element, but not those behind its hull of competing phases."]}}